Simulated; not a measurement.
{"material": "amorphous SiO₂/largely crystalline HfO₂ with an oxide layer of 75% Dy and 25% Sc", "family": "dipole layers between amorphous silica and largely crystalline hafnia", "design": {"dopant": "Sc", "codopant": "Dy", "share": 75}, "added_cations_1e14_per_cm2": {"Dy": 5.44, "Sc": 1.81}, "method": "Learned potentials made this structure. NEP89 quenched the two films, and PET-MAD relaxed them, and then, with every mass set to 25 u, melted the middle of the stack at 5000 K, held it at 3200 K for 4.5 ps, cooled it to 1400 K in 9 ps and then to 100 K, and relaxed it. r²SCAN in our DFT code at 500 eV (PAW, Γ point, dipole correction) then relaxed it for up to 12 steps, towards 0.12 eV/Å. Atoms tagged 0 stayed where the potentials put them, and those tagged 2 moved as one body. The undoped stacks' and crystalline oxides' values were calculated beforehand in our DFT code, with the same PAW files. A threshold shift is the vacuum step of a blank, which is the same stack with a layer of HfO₂, less this stack's. The learned potential is poor for open 4f shells, so it melted Y in place of Dy, and only the DFT relaxation tells the two apart. There Dy is trivalent, with its 4f electrons held in the core, so their levels are left out of the gap.", "check_against_measurements": "This method missed its check: for six elements, differences between mean shifts were 0.32 V off, where 0.25 was allowed and predicting no change gives 0.44. That supports a large change's direction, and not its size. The other quantities are unchecked. Measured with Dy alone, in other stacks: about −0.25 V from a 1 nm cap, of which an unknown share reached the interface (Van Elshocht et al., Journal of Vacuum Science and Technology B 27, 209, 2009). Measured with Sc alone, in other stacks: −0.05 V for a whole film of its oxide, with fixed charge taken out (Adachi et al., ECS Transactions 11(4), 157, 2007).", "limits": "There is no silicon channel, gate metal or fixed charge, and the layer was put at the interface by hand. The potentials have no explicit long-range electrostatics. PET-MAD's energies favour large dipoles more than r²SCAN's do, so it probably exaggerates differences between layers. The slab's free faces can set its gap. The melt's height is fixed by an assumed volume for each oxide, which the added thickness mostly repeats.", "note": "This is one small glass. Its step scatters from glass to glass by 0.6 to 1.2 V, depending on the layer, so only the mean of many is a prediction. A state's shares are as our DFT code divides it among the atoms, and another division would give other shares.", "caution": "Some of these results are doubtful; see the notes after them.", "zero_of_the_shifts": "The blank only adds HfO₂ to HfO₂, which should shift nothing, yet its vacuum step lies 0.26 ± 0.05 V from that of the stack with no layer, for an unknown cause. So the zero of these shifts is unsure by about that much, and those from the blank were mostly more negative than the measured ones.", "threshold_shift_of_all_cells_V": {"mean": -0.432, "standard_error": 0.078, "cells": 127, "mean_from_the_stack_with_no_layer": -0.169}, "r2SCAN": {"vacuum_step_hafnia_less_silica_eV": -1.204, "slab_gap_eV": 4.386, "highest_filled_state_shares": {"O": 0.95, "Si": 0.0, "Hf": 0.04, "Dy": 0.0, "Sc": 0.0}, "lowest_empty_state_shares": {"O": 0.58, "Si": 0.03, "Hf": 0.11, "Dy": 0.27, "Sc": 0.01}, "threshold_shift_V": -0.724, "largest_force_left_eV_per_angstrom": 0.073, "dopants": {"Dy": {"effective_coordination_number": 4.76, "oxygen_bond_angstrom": 2.225, "share_of_its_oxygens_on_Si": 0.35, "share_of_its_oxygens_on_Hf": 0.74}, "Sc": {"effective_coordination_number": 6.58, "oxygen_bond_angstrom": 2.167, "share_of_its_oxygens_on_Si": 0.07, "share_of_its_oxygens_on_Hf": 0.93}}, "Si_O_Si_bridges": 42, "oxygens_on_one_Si": 13, "O_O_bonds": 0}, "structure_from_the_learned_potentials": {"cell_angstrom": [10.5, 10.5, 29.0], "elements": "O O O O Si O O Si Si Si O O Si O O O O Si Si O O O O O Si Si O Si O O O O O Si Si Si O Si Si Si Si O O O O O O Si O O O O O O O O O O Si Si Si O O Si O O Si O O O Si O O O O O Hf O O Hf O O O O Hf O O O O O O O Hf O Hf O Hf O O Hf O O Hf Hf Hf Hf O Hf Hf O O Hf O O Hf O O O O O O Hf Hf O Hf O O O O O Hf Hf Hf O O Hf O Hf O O Hf O O O O Dy O Dy Dy O O Dy O O O Dy Sc O O Dy O Sc O O", "tags": "10110100000110001001000101100101011111111000110110010101111011101001000121111222212212211111221112221112111221121212212121112112121222221221122211111111111111111111", "positions_angstrom": [[2.623, 6.881, 10.22], [8.428, 9.501, 7.427], [1.462, 2.59, 9.452], [9.878, 6.661, 13.625], [6.46, 1.243, 5.951], [8.001, 7.58, 11.975], [7.334, 5.438, 5.668], [0.918, 10.482, 6.465], [5.293, 10.36, 8.196], [8.407, 6.592, 6.126], [3.147, 2.494, 6.034], [8.591, 3.642, 13.732], [6.706, 8.111, 11.196], [2.041, 4.934, 6.004], [6.105, 4.55, 7.918], [6.341, 0.931, 7.543], [5.096, 10.347, 9.807], [0.314, 2.493, 8.278], [7.405, 8.448, 8.123], [2.232, 9.763, 10.043], [0.814, 1.424, 7.188], [8.409, 8.034, 5.296], [5.873, 8.886, 7.734], [4.675, 5.235, 10.063], [0.693, 5.272, 6.872], [5.105, 10.412, 11.418], [5.386, 1.408, 11.898], [3.574, 0.929, 6.079], [9.287, 2.164, 8.671], [5.31, 2.817, 9.778], [3.861, 0.274, 7.555], [3.737, 9.882, 12.204], [2.281, 0.068, 5.567], [0.822, 9.543, 9.254], [9.224, 7.567, 14.772], [2.748, 4.439, 13.028], [1.576, 4.994, 14.022], [1.062, 6.614, 9.699], [9.185, 1.34, 10.271], [6.976, 3.638, 13.625], [2.207, 10.144, 11.621], [7.872, 6.982, 7.618], [10.147, 10.115, 5.516], [5.003, 0.852, 5.281], [6.263, 9.467, 12.016], [0.259, 8.114, 9.877], [0.218, 3.897, 7.537], [6.264, 2.474, 11.039], [2.005, 1.241, 11.745], [9.927, 5.966, 6.101], [1.153, 6.205, 8.1], [3.536, 5.724, 12.391], [7.592, 0.254, 5.29], [1.103, 9.347, 12.47], [3.555, 4.084, 8.045], [7.632, 1.868, 10.51], [8.962, 0.03, 11.479], [6.513, 3.722, 12.071], [1.243, 2.459, 11.033], [6.264, 4.364, 6.286], [3.98, 6.348, 10.955], [10.386, 0.263, 9.658], [0.22, 5.695, 10.691], [4.898, 4.13, 8.958], [10.121, 2.421, 11.254], [6.743, 2.852, 5.836], [3.355, 4.049, 6.419], [1.751, 3.772, 11.859], [0.94, 9.397, 7.669], [4.732, 4.597, 5.73], [8.635, 9.6, 5.818], [7.342, 8.458, 9.734], [4.585, 9.573, 21.904], [8.484, 9.569, 18.103], [0.7, 0.787, 19.772], [5.577, 2.85, 17.214], [7.16, 5.668, 16.298], [7.354, 0.826, 23.663], [2.056, 9.571, 21.698], [0.814, 2.573, 23.286], [7.354, 7.829, 23.675], [8.327, 6.201, 18.072], [7.353, 4.322, 23.67], [4.91, 4.327, 23.712], [9.604, 8.873, 12.123], [4.91, 7.821, 23.715], [4.589, 2.575, 21.899], [3.183, 4.429, 20.003], [6.045, 0.742, 19.288], [8.425, 4.332, 19.979], [3.045, 2.675, 18.106], [7.738, 7.201, 15.259], [6.059, 2.574, 23.292], [9.832, 9.572, 21.907], [9.715, 4.342, 18.354], [5.229, 8.655, 16.556], [7.014, 2.544, 19.578], [4.912, 0.826, 23.715], [7.305, 6.082, 21.714], [6.057, 9.573, 23.296], [8.693, 4.374, 16.417], [3.235, 7.804, 20.051], [9.778, 0.787, 18.325], [0.808, 6.074, 23.288], [1.767, 2.617, 19.61], [1.885, 9.561, 19.577], [8.486, 0.821, 20.087], [3.471, 7.823, 22.183], [6.053, 6.074, 23.296], [0.539, 5.816, 17.794], [0.631, 4.388, 19.895], [8.718, 7.825, 22.197], [3.25, 9.49, 18.073], [7.303, 9.575, 21.71], [7.008, 6.075, 19.593], [4.588, 6.075, 21.896], [10.166, 4.327, 23.717], [3.608, 4.492, 16.115], [2.107, 7.826, 23.662], [0.558, 9.629, 17.847], [9.834, 6.077, 21.902], [1.814, 6.066, 19.593], [7.258, 9.573, 19.644], [3.191, 0.816, 20.042], [3.474, 4.324, 22.18], [8.434, 7.8, 20.082], [0.278, 2.649, 18.094], [2.06, 2.576, 21.698], [9.811, 0.871, 16.18], [2.107, 4.32, 23.655], [4.421, 7.815, 18.177], [3.476, 0.824, 22.181], [8.722, 4.326, 22.195], [10.167, 0.825, 23.715], [9.836, 2.577, 21.903], [0.812, 9.571, 23.287], [0.694, 7.802, 19.661], [8.724, 0.825, 22.192], [2.107, 0.821, 23.651], [3.096, 6.284, 17.943], [4.618, 2.917, 15.351], [2.058, 6.08, 21.702], [10.165, 7.822, 23.719], [7.309, 2.579, 21.709], [6.486, 2.27, 14.432], [4.279, 0.943, 18.005], [5.931, 4.251, 19.585], [1.935, 6.102, 15.987], [8.31, 2.329, 15.808], [9.37, 9.099, 14.143], [8.263, 2.356, 18.035], [4.21, 9.42, 14.933], [3.739, 3.337, 13.586], [5.957, 7.955, 19.48], [2.435, 8.308, 15.352], [0.607, 9.632, 15.661], [4.288, 4.341, 18.143], [3.984, 0.976, 15.655], [5.244, 7.369, 11.158], [10.21, 4.814, 12.594], [10.191, 7.676, 16.099], [9.735, 7.852, 18.289], [6.275, 4.696, 14.692], [5.749, 6.014, 17.729]]}, "structure_after_r2SCAN": {"cell_angstrom": [10.5, 10.5, 29.0], "elements": "O O O O Si O O Si Si Si O O Si O O O O Si Si O O O O O Si Si O Si O O O O O Si Si Si O Si Si Si Si O O O O O O Si O O O O O O O O O O Si Si Si O O Si O O Si O O O Si O O O O O Hf O O Hf O O O O Hf O O O O O O O Hf O Hf O Hf O O Hf O O Hf Hf Hf Hf O Hf Hf O O Hf O O Hf O O O O O O Hf Hf O Hf O O O O O Hf Hf Hf O O Hf O Hf O O Hf O O O O Dy O Dy Dy O O Dy O O O Dy Sc O O Dy O Sc O O", "tags": "10110100000110001001000101100101011111111000110110010101111011101001000121111222212212211111221112221112111221121212212121112112121222221221122211111111111111111111", "positions_angstrom": [[2.646, 6.903, 10.183], [8.428, 9.501, 7.427], [1.484, 2.612, 9.418], [10.116, 6.896, 13.33], [6.46, 1.243, 5.951], [8.015, 7.588, 11.947], [7.334, 5.438, 5.668], [0.918, 10.482, 6.465], [5.293, 10.36, 8.196], [8.407, 6.592, 6.126], [3.147, 2.494, 6.034], [8.7, 3.755, 13.473], [6.723, 8.135, 11.184], [2.041, 4.934, 6.004], [6.105, 4.55, 7.918], [6.341, 0.931, 7.543], [5.131, 10.348, 9.802], [0.314, 2.493, 8.278], [7.405, 8.448, 8.123], [2.298, 9.777, 10.024], [0.814, 1.424, 7.188], [8.409, 8.034, 5.296], [5.873, 8.886, 7.734], [4.678, 5.224, 10.071], [0.693, 5.272, 6.872], [5.154, 10.444, 11.402], [5.435, 1.438, 11.867], [3.574, 0.929, 6.079], [9.287, 2.164, 8.671], [5.295, 2.783, 9.718], [3.861, 0.274, 7.555], [3.784, 9.927, 12.178], [2.281, 0.068, 5.567], [0.88, 9.579, 9.249], [9.431, 7.697, 14.552], [2.811, 4.45, 12.943], [1.652, 4.986, 13.955], [1.092, 6.636, 9.671], [9.206, 1.344, 10.254], [7.09, 3.744, 13.402], [2.264, 10.198, 11.593], [7.872, 6.982, 7.618], [10.147, 10.115, 5.516], [5.003, 0.852, 5.281], [6.27, 9.472, 12.041], [0.306, 8.152, 9.891], [0.218, 3.897, 7.537], [6.286, 2.491, 10.962], [2.087, 1.297, 11.706], [9.927, 5.966, 6.101], [1.153, 6.205, 8.1], [3.564, 5.784, 12.365], [7.592, 0.254, 5.29], [1.149, 9.451, 12.467], [3.555, 4.084, 8.045], [7.653, 1.872, 10.474], [8.944, -0.0, 11.359], [6.532, 3.812, 11.888], [1.274, 2.483, 10.997], [6.264, 4.364, 6.286], [4.004, 6.379, 10.92], [10.478, 0.308, 9.657], [0.213, 5.71, 10.601], [4.898, 4.13, 8.958], [10.164, 2.397, 11.246], [6.743, 2.852, 5.836], [3.355, 4.049, 6.419], [1.798, 3.826, 11.767], [0.94, 9.397, 7.669], [4.732, 4.597, 5.73], [8.635, 9.6, 5.818], [7.373, 8.5, 9.73], [4.908, 9.71, 21.567], [8.79, 9.698, 17.753], [1.017, 0.913, 19.429], [5.884, 2.994, 16.935], [7.416, 5.716, 16.05], [7.677, 0.963, 23.327], [2.379, 9.708, 21.361], [1.137, 2.71, 22.949], [7.677, 7.966, 23.339], [8.62, 6.298, 17.756], [7.677, 4.459, 23.333], [5.234, 4.464, 23.376], [9.663, 8.848, 11.963], [5.234, 7.958, 23.378], [4.912, 2.712, 21.562], [3.498, 4.565, 19.673], [6.375, 0.871, 18.977], [8.75, 4.443, 19.647], [3.358, 2.803, 17.767], [7.977, 7.232, 15.015], [6.382, 2.71, 22.956], [10.156, 9.709, 21.57], [10.031, 4.466, 18.029], [5.58, 8.795, 16.293], [7.341, 2.674, 19.253], [5.235, 0.962, 23.378], [7.628, 6.219, 21.378], [6.381, 9.71, 22.959], [8.982, 4.46, 16.095], [3.556, 7.94, 19.729], [10.1, 0.911, 17.972], [1.132, 6.21, 22.952], [2.078, 2.74, 19.274], [2.188, 9.694, 19.236], [8.82, 0.95, 19.747], [3.794, 7.96, 21.847], [6.376, 6.211, 22.959], [0.824, 5.978, 17.502], [0.946, 4.517, 19.567], [9.041, 7.962, 21.86], [3.566, 9.617, 17.762], [7.627, 9.712, 21.374], [7.317, 6.209, 19.283], [4.911, 6.212, 21.559], [10.489, 4.464, 23.38], [3.879, 4.657, 15.838], [2.43, 7.963, 23.325], [0.867, 9.757, 17.489], [10.157, 6.214, 21.566], [2.116, 6.205, 19.278], [7.58, 9.712, 19.311], [3.504, 0.962, 19.711], [3.797, 4.461, 21.844], [8.764, 7.938, 19.741], [0.596, 2.778, 17.764], [2.384, 2.713, 21.361], [10.12, 1.013, 15.837], [2.43, 4.457, 23.318], [4.74, 7.943, 17.883], [3.799, 0.96, 21.844], [9.045, 4.462, 21.859], [10.49, 0.962, 23.378], [10.16, 2.714, 21.566], [1.136, 9.708, 22.951], [1.01, 7.948, 19.342], [9.047, 0.962, 21.856], [2.43, 0.958, 23.315], [3.396, 6.426, 17.644], [4.814, 3.017, 15.138], [2.381, 6.217, 21.365], [10.488, 7.958, 23.383], [7.632, 2.716, 21.372], [6.651, 2.368, 14.201], [4.598, 1.056, 17.73], [6.256, 4.382, 19.282], [2.214, 6.281, 15.732], [8.553, 2.411, 15.487], [9.442, 9.234, 13.965], [8.57, 2.462, 17.694], [4.488, 9.536, 14.706], [3.822, 3.331, 13.404], [6.283, 8.096, 19.173], [2.72, 8.426, 15.105], [0.85, 9.762, 15.263], [4.586, 4.489, 17.86], [4.242, 1.065, 15.436], [5.256, 7.409, 11.095], [10.33, 4.908, 12.528], [10.465, 7.794, 15.808], [10.041, 7.984, 17.974], [6.435, 4.81, 14.464], [6.027, 6.145, 17.462]]}, "notes_on_the_results": {"known_limit": "Where our DFT code holds a lanthanide's 4f shell in the core, it uses pslibrary's PAW files with an added f projector. That projector was set by agreement with VASP, so a repeat in VASP isn't wholly independent. "}, "run_times": ["melt and quench of 2 cells with the learned potential PET-MAD, 64 runs (164 atoms): 2,870 to 5,125 s each on 4 vCPUs (AMD EPYC).", "r²SCAN relaxation in our DFT code, 128 runs (164 atoms): 122 to 1,159 s each on 16 vCPUs (AMD EPYC, Intel Xeon).", "HSE06 single point in our DFT code, 4 runs (164 atoms): 461 to 818 s each on 16 vCPUs (AMD EPYC, Intel Xeon)."]}